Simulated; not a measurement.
{"formula": "Cs3Pb2CuF9", "space_group": "C2/m", "property": "band gap", "method": {"name": "HSE06, without phonons or spin–orbit coupling, but for the values that name the coupling", "program": "dft", "known_error": "In our tests on 44 magnetic insulators of 3d metals, HSE06 missed the measured gap, mostly an edge of absorption, by 0.7 eV on average, and was usually too wide."}, "notes": ["Whether the gap is direct is judged in the zone of the magnetic cell, which is twice as large as the crystal's primitive cell and folds its bands.", "Excitations within a partly filled d shell can absorb light far below this gap.", "That is with the moments along c, and is only an estimate, since a magnet's band edges may be other states in the two methods.", "The remaining notes are on the crystal's structure and ground state.", "r²SCAN can choose the wrong magnetic order, or give one to a crystal that really has none."], "structure": {"cell": {"a": 11.178, "b": 6.535, "c": 7.977, "beta": 91.45}, "sites": [["Cs", "2a", 0, 0, 0], ["Cs", "4i", 0.3341, 0, 0.3382], ["Pb", "4i", 0.3325, 0, 0.8127], ["Cu", "2c", 0, 0, 0.5], ["F", "2b", 0, 0.5, 0], ["F", "4e", 0.25, 0.25, 0], ["F", "4i", 0.1422, 0, 0.6334], ["F", "8j", 0.0728, 0.2314, 0.3433]], "relaxed_in": "r²SCAN", "starting_structure": "a calculated one from the Alexandria database"}, "values": {"band_gap_eV": 3.65, "gap_type": "indirect, but nearly direct", "least_direct_gap_eV": 3.67, "band_gap_with_spin_orbit_eV": 3.63, "sizes_of_the_largest_moments_within_atomic_spheres_μB": {"Cu": 0.82}}, "ground_state": {"method": "r²SCAN", "program": "dft", "energy_above_hull_meV_per_atom": 21, "band_gap_eV": 1.03, "band_gap_with_spin_orbit_eV": 1.01, "magnetic_order": "antiferromagnetic"}, "notes_on_the_results": {"notes": ["The gap with spin–orbit coupling is HSE06's, less the 0.02 eV that the coupling takes from the gap in r²SCAN on this structure.", "The remaining notes are on the crystal's structure and ground state.", "The crystal's relaxation began in space group P-3m1 with 15 atoms in the primitive cell, and didn't keep that symmetry."]}, "run_times": {"this_property": ["HSE06 single point with band energies (30 atoms, 18 k-points, bands at 6 k-points, spin-polarised): 56 s on 32 vCPUs (Intel Xeon)."]}}